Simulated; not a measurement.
{"formula": "KSn4(PO4)3", "space_group": "R3c", "property": "elastic stiffness", "method": {"name": "r²SCAN, from the stresses under strains of about 1% with the atoms relaxed, at 0 K", "program": "dft", "known_error": "In our tests of r²SCAN on semiconductors and insulators without moments, the bulk modulus was typically 6% from the measured one (167 crystals), and the shear modulus 4%, mostly too high (57)."}, "notes": ["The constants are the independent ones, in Voigt's notation, with x along a and y in the plane of a and b.", "The first three moduli are a polycrystal's, as Hill's means of Reuss's and Voigt's bounds, and they give the sound speeds and the Debye temperature. The hydrostatic bulk modulus is a single crystal's, in the limit of zero pressure. The minimum conductivity is Cahill's estimate of what vibrations alone would carry in the same solid fully disordered, at high temperature, and isn't the crystal's.", "An elastically stable crystal can still have unstable vibrations.", "The values leave out spin–orbit coupling.", "The remaining notes are on the crystal's structure and ground state.", "The gap in r²SCAN is typically 20 to 30% too narrow, by our tests."], "values": {"bulk_modulus_GPa": 15.4, "shear_modulus_GPa": 15.4, "young_modulus_GPa": 34.7, "poisson_ratio": 0.13, "elastically_stable": true, "elastic_constants_GPa": {"C11": 35.7, "C12": 3.3, "C13": 6.9, "C33": 33.3, "C44": 15.9, "C14": -0.3}, "density_g_per_cm3": 3.87, "hydrostatic_bulk_modulus_GPa": 15.4, "bulk_modulus_bounds_GPa": [15.4, 15.4], "shear_modulus_bounds_GPa": [15.4, 15.4], "universal_anisotropy_index": 0.03, "bulk_over_shear_modulus": 1.0, "young_moduli_along_x_y_z_GPa": [34.2, 34.2, 30.9], "linear_compressibilities_along_x_y_z_per_TPa": [21.9, 21.9, 20.9], "longitudinal_sound_speed_km_per_s": 3.05, "transverse_sound_speed_km_per_s": 1.99, "mean_sound_speed_km_per_s": 2.19, "debye_temperature_K": 252, "minimum_lattice_thermal_conductivity_W_per_m_K": 0.59}, "measured": ["Measured: density 3.999 g/cm³ (X-ray density, X-ray diffraction)."], "structure": {"cell": {"a": 9.829, "c": 24.57}, "sites": [["K", "6a", 0, 0, -0.0007], ["Sn", "6a", 0, 0, 0.1492], ["Sn", "18b", 0.1593, 0.409, 0.453], ["P", "18b", 0.005, 0.4703, 0.2494], ["O", "18b", 0.0114, 0.4681, 0.6932], ["O", "18b", 0.0381, 0.2504, 0.9137], ["O", "18b", 0.1119, 0.3712, 0.1266], ["O", "18b", 0.1673, 0.4907, 0.2634]], "relaxed_in": "r²SCAN", "starting_structure": "a measured one from the Crystallography Open Database"}, "ground_state": {"method": "r²SCAN", "program": "dft", "energy_above_hull_meV_per_atom": 0, "magnetic_order": "none"}, "run_times": {"this_property": ["r²SCAN relaxation in a fixed cell for the elastic constants, 5 runs (40 atoms, 3×3×3 k-mesh): from 26 s (3 steps) to 71 s (6 steps) on 16 vCPUs (AMD EPYC), summing to 4.8 min."]}}